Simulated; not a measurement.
{"formula": "PbBrF", "space_group": "P4/nmm", "property": "relaxed structure and ground state", "method": {"name": "OFR2", "program": "VASP 6.6.1", "in_general": "The crystal is relaxed with density functional theory in VASP, a plane-wave PAW code, using OFR2, a meta-GGA functional that takes the density's Laplacian in place of the orbitals' kinetic energy, with spin. DFT starts from a learned potential's guess (PET-MAD or PET-OMat) where that lies near the starting structure, and from the starting structure too where the guess goes far. A few collinear magnetic orders are tried wherever a moment survives, and the relaxation keeps the starting symmetry unless such an order lowers it. All this is at 0 K, for perfectly ordered crystals, without zero-point energy, spin–orbit coupling, a Hubbard U or long-range dispersion forces. VASP gives the energies, forces and stresses, and our own optimiser moves the atoms and the cell, with the stress corrected for the finite cutoff. In our tests 14 of 17 magnets with up to four atoms gave a result, for 4 to 38 core-hours each, and most larger ones hadn't after three hours on 16 CPUs. Its stress missed its energy's slope by enough to move the volumes of elemental H, Mn and Fe by 4 to 5%, and its forces on Zr were noisy by up to 0.08 eV/Å. Two elements that it doesn't take here converged in it to energies that seem too low by over 0.1 eV per atom, and a compound could do the same.", "caveats": ["Spin–orbit coupling, which is left out, may narrow this gap. In our tests on 186 insulators with lead, pooled over methods from PBE and r²SCAN to hybrids and G₀W₀, it took 0.3 eV off the gap in the median, and up to 1.4.", "In our tests this functional took one or more elements, which it isn't run on, to energies that seem too low by over 0.1 eV per atom. A compound could do the same."]}, "values": {"volume_Å3_per_atom": 21.69, "density_g_per_cm3": 7.81, "formation_energy_eV_per_atom": -1.702, "band_gap_eV": 2.65, "least_direct_gap_eV": 2.65, "magnetic_order": "none"}, "structure": {"origin_choice": 2, "cell": {"a": 4.146, "c": 7.569}, "sites": [["Pb", "2c", 0.25, 0.25, 0.1926], ["Br", "2c", 0.25, 0.25, 0.6496], ["F", "2a", 0.75, 0.25, 0]], "relaxed_in": "OFR2", "starting_structure": "a measured one from the Crystallography Open Database", "before_relaxation": {"space_group": "P4/nmm", "origin_choice": 2, "cell": {"a": 4.18, "c": 7.59}, "sites": [["Pb", "2c", 0.25, 0.25, 0.195], ["Br", "2c", 0.25, 0.25, 0.65], ["F", "2a", 0.75, 0.25, 0]]}}, "measured": ["Measured at an unlisted temperature: a = 4.180 Å and c = 7.590 Å (Bannister, Mineralogical Magazine and Journal of the Mineralogical Society, 1935; COD 9011785). Cells that old were often given in kX units, and so may be 0.2% too short. The relaxed volume is 1.9% smaller. In the measured cell, the relaxed fractional coordinates put every atom within 0.02 Å of its measured place."], "notes_on_the_results": {"notes": ["Relaxed PbBrF: space group P4/nmm, 6 atoms in the primitive cell, 21.69 Å³ per atom, 7.81 g/cm³", "Neighbours: Pb has 4 F at 2.53 Å and 5 Br (4 at 3.17 and 1 at 3.46 Å) [1 more Br at 4.11 Å]. Br has 5 Pb (4 at 3.17 and 1 at 3.46 Å). F has 4 Pb at 2.53 Å.", "Formation energy: −1.702 eV per atom, from fcc Pb (space group Fm-3m), solid Br₂ (space group Cmce) and F₂ molecules.", "Magnetism: no moments survive from a start with parallel spins.", "Band gap (OFR2): 2.65 eV, direct, at Z. Spin–orbit coupling, which is left out, may narrow this gap. In our tests on 186 insulators with lead, pooled over methods from PBE and r²SCAN to hybrids and G₀W₀, it took 0.3 eV off the gap in the median, and up to 1.4."]}, "run_times": {"this_calculation": ["VASP, OFR2 single point (6 atoms, 36 k-points, spin-polarised, light settings): 1.8 min on 4 vCPUs (AMD EPYC).", "The learned potential PET-OMat, finite-difference Hessian to precondition DFT's relaxation, 2 runs (6 atoms): 10 to 15 s each on 4 vCPUs (AMD EPYC).", "VASP, OFR2 relaxation (6 atoms, 36 k-points, 4 steps): 5.2 min on 4 vCPUs (AMD EPYC).", "VASP, OFR2 relaxation (6 atoms, 150 k-points, 3 steps): 1.9 min on 16 vCPUs (AMD EPYC).", "VASP, OFR2 single point with band energies (6 atoms, 64 k-points, bands at 95 k-points): 5.8 min on 4 vCPUs (AMD EPYC).", "Together these used 83 vCPU-minutes."]}}